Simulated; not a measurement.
{"formula": "Ba5Au5Zn2", "space_group": "C2/m", "property": "orbital make-up of the electronic states", "method": {"name": "r²SCAN, with Löwdin's projections of the states", "program": "our DFT code", "known_error": "In our tests on 61 crystals, our DFT code and VASP agreed within 0.05 eV on a centre and 1 point on a share nine times in ten, but another choice of orbitals often changes a share by 10 to 60% of itself, and typically moves a centre by 0.1 eV, or by 0.3 for an early metal's d and 0.7 for a metal's p."}, "notes": ["Our DFT code projects the states on free atoms' orbitals, made orthogonal by Löwdin's method, and our own script averages over energy, so counts and shares are approximate.", "A shell's centre is the mean energy of the middle 80% of its filled states, over all its element's atoms, and its marks are the means around their 10% and 90% points. Its count includes its share of the bonds, so a formally empty shell has one too.", "In our tests against measurement (in arXiv:1505.05245 and arXiv:2007.11150), r²SCAN put the d states of Zn and Cd 1.6 to 3.2 eV too high.", "Energies are from the Fermi level, and states are counted down to −12 eV, or −17 for Ba 5p and Zn 3d. A shell may have gaps between its marks, so its centre is a mean and needn't be a level. Weight in a distant band can pull a mark far out, and the centre too.", "Densities of states are of both spins, and are converged to about 5%, except beside narrow peaks and in dips. Those at the Fermi level are averaged over about 0.1 eV, so beside a steep edge they take in its tail.", "The rest of the states lies in shells that aren't named, such as most elements' outer s, or in no orbital, as between the atoms. Most metals' empty p shells aren't projected on, so their neighbours' counts and shares take in part of that weight.", "The empty d shell of Ba is projected on for the shares, and not for the counts.", "The d shell of Ba is wide enough to take in part of the neighbours' states, so its weight at the Fermi level can be too high.", "These states are calculated without spin–orbit coupling, which would split Au 5d and Ba 5p."], "values": {"filled_shells": {"Ba 5p": {"electrons_per_atom": 6.0, "centre_eV": -14.21, "lower_mark_eV": -14.6, "upper_mark_eV": -14.0}, "Au 5d": {"electrons_per_atom": 9.8, "centre_eV": -4.57, "lower_mark_eV": -5.1, "upper_mark_eV": -4.1}, "Zn 3d": {"electrons_per_atom": 10.0, "centre_eV": -7.68, "lower_mark_eV": -7.8, "upper_mark_eV": -7.4}}, "states_at_the_fermi_level_per_eV_per_atom": 0.7, "mean_states_per_eV_per_atom_in_ranges_from_the_fermi_level": {"−1.5 to 0 eV": 0.35, "−0.3 to 0 eV": 0.62, "0 to 0.3 eV": 0.66, "0 to 1.5 eV": 0.86}, "shares_at_the_fermi_level_percent": {"Ba 5d": 59, "Au 5d": 3, "the rest": 38}, "states_at_the_fermi_level_per_eV_per_atom_of_its_element": {"Ba 5d": 0.99, "Au 5d": 0.046, "Zn 3d": 0.006}}, "structure": {"cell": {"a": 17.163, "b": 4.464, "c": 12.979, "beta": 131.64}, "sites": [["Ba", "2a", 0, 0, 0], ["Ba", "4i", 0.3205, 0, 0.421], ["Ba", "4i", 0.3773, 0, 0.182], ["Au", "2c", 0, 0, 0.5], ["Au", "4i", 0.0738, 0, 0.3206], ["Au", "4i", 0.2988, 0, 0.8533], ["Zn", "4i", 0.3815, 0, 0.7347]], "relaxed_in": "r²SCAN", "starting_structure": "a calculated one from the Alexandria database"}, "ground_state": {"method": "r²SCAN", "program": "our DFT code", "energy_above_hull_meV_per_atom": 42, "magnetic_order": "none"}, "notes_on_the_results": {"notes": ["Within 1.5 eV of the Fermi level the density of states, per eV and atom and averaged over about 0.1 eV, is highest (1.11) at +1.05 eV. Within 1.5 eV of the Fermi level it is lowest (0.17) at −1.05 eV."]}, "run_times": {"this_property": ["Our DFT code, r²SCAN single point with density of states, 2 runs (12 atoms, 9×9×9 k-mesh, 16×16×16 k-mesh for the density of states): 3.7 to 4.3 min each on 16 vCPUs (AMD EPYC).", "Of these, the runs added for the analysis of the shells (methods run: r²SCAN) used 70 vCPU-minutes.", "Of these, the runs added for the analysis of the Fermi level (methods run: r²SCAN) used 59 vCPU-minutes.", "A calculation may also rest on runs that weren't added for it."]}}